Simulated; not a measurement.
{"formula": "NiAuBi2", "space_group": "P-3m1", "property": "surface energy and work function", "of": {"face": "(0 0 0 1)", "termination": "half a plane of Au, with Bi at 1.58 Å beneath it as cut"}, "method": {"name": "r²SCAN on a slab", "program": "dft", "known_error": "In our r²SCAN tests, work functions were 0.2 eV too low on average and up to 0.7 (37 faces of 16 crystals), and five elements' mean surface energies within 21% of measurement; compounds' are untested."}, "notes": ["The slab has no spin, so any moment that Ni would take up at the face is left out.", "The surface stress is rough: in our test on one face of a metal, it went from 0.8 to 1.9 N/m with the mesh and the thickness.", "The cut leaves half of one plane on each side, and a face that ends in a whole plane can have very different values.", "The cut breaks 18.2 Au–Bi (2.97 Å) and 6.1 Ni–Au (2.73 Å) bonds per nm², for the two new faces together.", "The slab is bare and stoichiometric. A learned potential (PET-OMat) chose its cut and starting positions, from which r²SCAN relaxed it. A reconstruction may have been missed, and no other thickness was tried.", "The values leave out spin–orbit coupling."], "values": {"surface_energy_J_per_m2": 0.74, "work_function_eV": 4.44, "tensile_surface_stress_averaged_over_directions_N_per_m": 1.7, "outer_atoms_move_out_from_slab_middle_A": {"Au": -0.35}}, "structure": {"cell": {"a": 4.36, "c": 5.457}, "sites": [["Ni", "1a", 0, 0, 0], ["Au", "1b", 0, 0, 0.5], ["Bi", "2d", "1/3", "2/3", 0.2098]], "relaxed_in": "r²SCAN", "starting_structure": "a calculated one, made by putting other elements into a structure from the Materials Project or the Crystallography Open Database and relaxing it with the learned potential PET-OMat", "slab": {"atoms": 24, "thickness_A": 16.4, "surface_cell": {"a": 4.36, "b": 7.55, "gamma": 90.0}}}, "ground_state": {"method": "r²SCAN", "program": "dft", "energy_above_hull_meV_per_atom": 0, "magnetic_order": "none"}, "notes_on_the_results": {"notes": ["Another cut of this face gives 0.79 J/m², as the mean of its two sides."]}, "run_times": {"this_property": ["The learned potential PET-OMat, first guess at the structure, which DFT may not use (4 atoms): 7 s on 4 vCPUs (Intel Xeon).", "The learned potential PET-OMat, screening and relaxations of candidate slabs, 3 runs (at most 112 atoms): from 32 s (1 face) to 98 s (12 faces) on 16 vCPUs, summing to 2.8 min.", "r²SCAN relaxation in a fixed cell (16 atoms, 63 k-points, cell with vacuum, 5 steps): 4 s on one H100 GPU.", "r²SCAN relaxation in a fixed cell (40 atoms, 30 k-points, cell with vacuum, 5 steps): 72 s on 16 vCPUs (AMD EPYC).", "r²SCAN single point, 3 runs: from 41 s (4 atoms, 2,340 k-points) to 52 s (16 atoms, 130 k-points, cell with vacuum) on 4 vCPUs (AMD EPYC 9R45), summing to 2.3 min.", "r²SCAN single point (40 atoms, 56 k-points, cell with vacuum): 59 s on 16 vCPUs (AMD EPYC).", "r²SCAN relaxation in a fixed cell, 3 runs (cell with vacuum, 5 steps): from 14 s (12 atoms, 81 k-points) to 58 s (20 atoms, 81 k-points) on 16 vCPUs (AMD EPYC), summing to 1.9 min.", "r²SCAN single point, 3 runs: from 14 s (4 atoms, 2,028 k-points) to 42 s (4 atoms, 2,184 k-points) on 4 vCPUs (AMD EPYC), summing to 83 s.", "r²SCAN single point, 3 runs: from 23 s (8 atoms, 1,248 k-points) to 81 s (20 atoms, 104 k-points, cell with vacuum) on 16 vCPUs (AMD EPYC), summing to 2.7 min.", "Together these used 2.8 vCPU-hours and 4 s of an H100.", "These runs were for 5 cuts of its faces together."]}}